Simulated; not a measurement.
{"formula": "Ca2AuAl3", "space_group": "P6_3/mmc", "property": "Bader charges", "method": {"name": "r²SCAN, with Bader's analysis of the density", "program": "our DFT code", "known_error": "In our tests on over 100 crystals, our DFT code's and VASP's mean charges of an element differed by 0.01 e in the median, and by about 0.3 e at most, in perchlorates, where our DFT code's match a calculation with all the electrons."}, "notes": ["A Bader charge is not an oxidation state: in a salt it's usually smaller, and in an alloy it also counts how the atoms share the space.", "Our own script averages the atoms' charges, and gives any maximum of the density on a bond between two like atoms of a non-metal or metalloid to those atoms.", "Electrons between the atoms, as in an electride, count as an atom's unless the density has a maximum there.", "The values leave out spin–orbit coupling."], "structure": {"cell": {"a": 5.644, "c": 8.906}, "sites": [["Ca", "4f", "1/3", "2/3", 0.0619], ["Au", "2a", 0, 0, 0], ["Al", "6h", 0.8319, 0.6638, 0.25]], "relaxed_in": "r²SCAN", "starting_structure": "a calculated one from the Alexandria database"}, "values": {"mean_charges_e": {"Ca": 1.3, "Au": -2.7, "Al": 0.03}, "mean_basin_volumes_Å3": {"Ca": 14.1, "Au": 35.1, "Al": 19.8}}, "ground_state": {"method": "r²SCAN", "program": "our DFT code", "energy_above_hull_meV_per_atom": 10, "magnetic_order": "none"}, "run_times": {"this_property": ["Our DFT code, r²SCAN single point with Bader charges (12 atoms, 486 k-points): 24 s on 4 vCPUs (AMD EPYC)."]}}